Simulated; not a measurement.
{"formula": "TlLuS2", "space_group": "R-3m", "property": "refractive index and optical absorption", "method": {"name": "r²SCAN by independent particles, moved to HSE06's gap, without excitons, local fields, phonons or spin–orbit coupling", "program": "dft", "known_error": "In our tests on 54 crystals with direct gaps over 1.2 eV, it missed the refractive index measured below the gap by 3% on average, while Abbe numbers were about a quarter too high, and absorption near the edge was often only half the measured."}, "notes": ["The onsets share the error of HSE06's gap. In our tests on 150 semiconductors to which it gave 1 to 4 eV, HSE06 missed the measured gap by 0.3 eV on average, and was up to about 1 eV too narrow in ionic ones.", "Coordinates of k are in the reciprocal axes of the conventional cell.", "The remaining notes are on the crystal's structure and ground state.", "The gap in r²SCAN is typically 20 to 30% too narrow, by our tests.", "With spin–orbit coupling a gap in r²SCAN is usually too narrow, so it needn't be nearer the real one than the gap without."], "caution": "Some of these results are doubtful; see the notes after them.", "structure": {"cell": {"a": 3.924, "c": 22.548}, "sites": [["Tl", "3a", 0, 0, 0], ["Lu", "3b", 0, 0, 0.5], ["S", "6c", 0, 0, 0.2314]], "relaxed_in": "r²SCAN", "starting_structure": "a calculated one from the Materials Project"}, "values": {"refractive_index_at_long_wavelengths": 2.6, "electronic_permittivity": 6.75, "refractive_index_at_589_nm": 2.78, "refractive_index_at_589_nm_by_polarisation": {"across c": 2.74, "along c": 2.86}, "birefringence_at_long_wavelengths": 0.097, "birefringence_at_589_nm": 0.122, "abbe_number": null, "onset_of_direct_absorption_at_1_per_μm_eV": 3.26, "onset_above_band_gap_eV": 1.51, "onset_of_direct_absorption_at_10_per_μm_eV": 3.79, "direct_absorption_at_589_nm_per_μm": 0, "efficiency_of_an_ideal_solar_cell_0.5_μm_thick_by_direct_absorption_percent": 1.2}, "ground_state": {"method": "r²SCAN", "program": "dft", "energy_above_hull_meV_per_atom": 0, "magnetic_order": "none"}, "notes_on_the_results": {"notes": ["Every transition is moved up by 0.33 eV, which makes the least direct gap 3.23 eV, as in HSE06. The band gap in HSE06 is 1.75 eV, and without phonons nothing is absorbed between the two.", "The transition across r²SCAN's least direct gap, at the zone-boundary point k = (0.5, 0, 0.5), is allowed: its Kane energy 2|p|²/m is 1.03 eV, as a mean over polarisations (1.2 across c and 0.60 along c).", "The polarisations' onsets lie close together: their spread, from where one reaches 1 per μm to where all do, is 0.03 eV.", "Up to 10 eV, the mean ε₂, smoothed, has peaks of 20 at 4.7 eV and 3.8 at 9.6 eV.", "The mean index rises by 0.1522 from 656 to 486 nm, for an Abbe number of 11.7, which doesn't count, since with phonons the crystal would absorb some of that light across its indirect gap.", "Sunlight (AM1.5G) offers 21.2 mA/cm² above the band gap of 1.75 eV, of which a film 500 nm thick on a mirror, with no reflection at its front, absorbs 0.9 by direct transitions. With only the radiative loss of a perfect absorber with that gap, a film's efficiency would be 1.2%. With so indirect a gap a real film also absorbs with a phonon's help, as silicon does, and could be far more efficient.", "Spin–orbit coupling, which is left out, narrows the least direct gap by 0.13 eV, and may move the onsets by as much."]}, "run_times": {"this_property": ["HSE06 single point with band energies (4 atoms, 196 k-points, bands at 2 k-points): 18 s on 16 vCPUs (AMD EPYC).", "r²SCAN single point with independent-particle optics, 2 runs (4 atoms, 196 k-points): 6 s (1 k-point for the optics, 14 empty bands) and 97 s (24 empty bands) on 4 vCPUs (AMD EPYC).", "Together these used 12 vCPU-minutes."]}}